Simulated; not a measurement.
{"formula": "Cs2Na2BaF7", "space_group": "C2/m", "property": "band gap", "method": {"name": "HSE06, without phonons or spin–orbit coupling", "program": "our DFT code", "known_error": "We have no test on such magnets, and in our tests on 44 magnetic insulators of 3d metals HSE06 missed the measured gap by 0.7 eV on average."}, "notes": ["Coordinates of k are in the reciprocal axes of the conventional cell.", "The remaining notes are on the crystal's structure and ground state.", "r²SCAN can give a metal moments that are too large, or that the real one lacks, and can choose the wrong order."], "caution": "The crystal's structure or ground state is in some doubt; see the notes after the results.", "structure": {"cell": {"a": 23.583, "b": 4.457, "c": 4.183, "beta": 96.83}, "sites": [["Cs", "4i", 0.1833, 0, 0.2019], ["Na", "4i", 0.4023, 0, 0.3641], ["Ba", "2a", 0, 0, 0], ["F", "2d", 0, 0.5, 0.5], ["F", "4i", 0.0799, 0, 0.6088], ["F", "4i", 0.3088, 0, 0.2891], ["F", "4i", 0.4346, 0, 0.8782]], "relaxed_in": "r²SCAN", "starting_structure": "a calculated one from the Alexandria database"}, "values": {"band_gap_eV": 1.0, "gap_type": "direct", "valence_top_at": "zone-boundary point k = (0.5, 0.5, −0.5)", "conduction_bottom_at": "zone-boundary point k = (0.5, 0.5, −0.5)", "least_direct_gap_eV": 1.0, "sizes_of_the_largest_moments_within_atomic_spheres_μB": {"F": 0.61}}, "ground_state": {"method": "r²SCAN", "program": "our DFT code", "energy_above_hull_meV_per_atom": 39, "band_gap_eV": 0.0, "magnetic_order": "ferromagnetic", "kind_of_order_is_decided_in_this_method": false}, "repeats": [{"of": "relaxation and ground state", "report": ["VASP relaxed Cs₂Na₂BaF₇ again in r²SCAN, from our DFT code's structure but with its own starting spins, with VASP's own PAW files and energies of the elements. Our DFT code's values are in brackets.", "It has space group C2/m, with a = 23.548 Å (23.583 Å), b = 4.447 Å (4.457 Å), c = 4.184 Å (4.183 Å), β = 96.97° (96.83°), and no atom shifted by more than 0.012 Å within the cell.", "Formation energy: −2.996 eV per atom (−2.979).", "Volume: 18.12 Å³ per atom (18.19).", "Gap in HSE06: 0.97 eV (1.00).", "Gap in r²SCAN: 0.00 eV (0.00).", "Net moment: 1.00 μB per formula unit (0.99).", "Largest site moment: 0.49 μB (0.50).", "Magnetism: undecided, since the lowest states are too close to rank with confidence. One has opposed spins and no net moment, and the results here are for another, which is ferromagnetic, with a net moment of 1.00 μB per formula unit (μ₀M = 0.053 T). The moments within atomic spheres, whose radii are about 0.4 of each atom's shortest bond and so grow with it, are F1 0.49, F4 0.22 μB.", "No state is clearly lower than this one, of those found from ten collinear starts. On the structure relaxed from parallel spins, rougher runs with fewer k-points give the states these energies in meV per magnetic atom, by the share of F1–F1 pairs that are opposed: none at 4.18 Å and all at 11.98 Å, −4.8; all at 4.18 Å and all at 11.98 Å, −4.1; half at 4.18 Å and all at 11.98 Å, −3.3; parallel, 0. With the full k-points, and relaxed only where that promised a gain, the best other state lies 0.4 meV per magnetic atom lower. That is within these runs' error, and here parallel spins are shown. The list leaves out further states, from +1.1 up. The atoms that count as magnetic here are 1/7 of the F."], "run_times": {"this_calculation": ["The learned potential PET-OMat, finite-difference Hessian to precondition DFT's relaxation (24 atoms): 8 s on 4 vCPUs (AMD EPYC)."]}}, {"of": "a hybrid functional", "report": ["VASP repeated HSE06 on the ground state's structure, at the same band edges, and found a gap of 1.08 eV. It ran on a coarse k-mesh. Its gap is corrected by the change in our DFT code's from that mesh to a finer one, which is under 0.01 eV and is included in that figure.", "Moments in HSE06: F1 0.61 (0.50 before), F4 0.20 (0.22 before) μB, with a net moment of 1.00 μB per formula unit."], "run_times": {"this_calculation": ["Our DFT code, HSE06 single point with band energies (12 atoms, 20 k-points, bands at 1 k-point, spin-polarised): 8 s on 16 vCPUs (AMD EPYC)."]}}], "notes_on_the_results": {"notes": ["Both edges belong to the minority spin.", "The structure was relaxed as a metal's, since r²SCAN leaves it no gap.", "The remaining notes are on the crystal's structure and ground state.", "The crystal's relaxation began in space group I4/mmm with 12 atoms in the primitive cell, and didn't keep that symmetry.", "The magnetic order is undecided, since the lowest states are too close to rank with confidence.", "The ground state's Fermi level lies about 0.1 eV below a gap of about 6.8 eV, with 1 hole between them for every 12 atoms. The crystal's carriers and moments are those of holes in its anions' p bands. A functional without exact exchange spreads such holes too far, and so can a hybrid on the same symmetric structure. A real crystal would probably trap them, on single anions or in bonds between two, and not be a magnetic metal."]}, "run_times": {"this_property": ["Our DFT code, HSE06 single point with band energies, 2 runs (12 atoms, 72 k-points, spin-polarised): 47 s (bands at 2 k-points) and 51 s (bands at 7 k-points) on 16 vCPUs (Intel Xeon)."]}}